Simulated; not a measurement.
{"formula": "Mg3Bi2", "space_group": "P-3m1", "property": "Bader charges", "method": {"name": "r²SCAN+rVV10, with Bader's analysis of the density", "program": "our DFT code", "known_error": "In our tests on over 100 crystals, our DFT code's and VASP's mean charges of an element differed by 0.01 e in the median, and by about 0.3 e at most, in perchlorates, where our DFT code's match a calculation with all the electrons."}, "notes": ["A Bader charge is not an oxidation state: in a salt it's usually smaller, and in an alloy it also counts how the atoms share the space.", "Our own script averages the atoms' charges, and gives any maximum of the density on a bond between two like atoms of a non-metal or metalloid to those atoms.", "The values leave out spin–orbit coupling.", "The remaining notes are on the crystal's structure and ground state.", "Without spin–orbit coupling, the gap in r²SCAN+rVV10 of a compound of Pb, Bi or Po can be far wider than the real one, as it is in PbTe and Bi₂Te₃.", "With spin–orbit coupling a gap in r²SCAN+rVV10 is usually too narrow, so it needn't be nearer the real one than the gap without."], "structure": {"cell": {"a": 4.647, "c": 7.373}, "sites": [["Mg", "1a", 0, 0, 0], ["Mg", "2d", "1/3", "2/3", 0.3711], ["Bi", "2d", "1/3", "2/3", 0.7773]], "relaxed_in": "r²SCAN+rVV10", "starting_structure": "a calculated one from the Materials Project"}, "values": {"mean_charges_e": {"Mg": 1.53, "Bi": -2.3}, "mean_basin_volumes_Å3": {"Mg": 8.2, "Bi": 56.7}}, "ground_state": {"method": "r²SCAN+rVV10", "program": "our DFT code", "energy_above_hull_meV_per_atom": 0, "magnetic_order": "none"}, "run_times": {"this_property": ["Our DFT code, r²SCAN+rVV10 single point with Bader charges (5 atoms, 320 k-points): 5 s on 4 vCPUs (AMD EPYC)."]}}